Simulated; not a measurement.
{"formula": "AuIn2", "space_group": "Fm-3m", "property": "sound speeds, the Debye temperature, and rough estimates of the thermal conductivity", "method": {"name": "Christoffel's equation for sound, starting from the crystal as relaxed in vdW-DF-cx", "program": "VASP 6.6.1", "run_in": "vdW-DF-cx", "by_quantity": ["Debye temperature, longitudinal speed of sound, transverse speed of sound: vdW-DF-cx, from the elastic constants"], "in_general": "The elastic constants, from strained cells in the ground state's own method, give the speeds and the Debye temperature. Cahill's model gives the conductivity of a glass, and Slack's formula a rough one for the crystal, with no scattering calculated and the anharmonicity guessed from Poisson's ratio. In our test on 51 measured crystals, with r²SCAN's elastic constants, Slack's was typically off by a factor of 2.6, either way. The ground state's own program gives the stresses. Our own scripts fit the elastic constants to them, and apply the published formulas."}, "values": {"longitudinal_sound_speed_of_a_polycrystal_in_km/s": 3.02, "shear_sound_speed_of_a_polycrystal_in_km/s": 1.41, "Debye_mean_of_the_sound_speeds_in_km/s": 1.59, "highest_sound_speed_in_any_direction_in_km/s": 3.05, "lowest_sound_speed_in_any_direction_in_km/s": 1.34, "acoustic_impedance_of_a_polycrystal_in_MRayl": 30.3, "Debye_temperature_from_the_elastic_constants_in_K": 165, "least_lattice_thermal_conductivity_at_300_K_by_Cahill's_model_in_W/(m_K)": 0.38, "lattice_thermal_conductivity_at_300_K_by_Slack's_formula_in_W/(m_K)": null}, "structure": {"cell": {"a": 6.564}, "sites": [["Au", "4a", 0, 0, 0], ["In", "8c", 0.25, 0.25, 0.25]], "relaxed_in": "vdW-DF-cx", "starting_structure": "a measured one from the Crystallography Open Database"}, "notes_on_the_results": {"notes": ["Sound, from the elastic constants by VASP's vdW-DF-cx: in a polycrystal 3.02 km/s lengthwise and 1.41 in shear, from a bulk modulus of 65.0 GPa, a shear modulus of 20.0 GPa and a density of 10.02 g/cm³. Its acoustic impedance is 30.3 MRayl.", "The three waves' speeds in km/s are 2.98, 1.46 and 1.46 along a. Over all directions they range from 1.34 to 3.05.", "Debye temperature: 165 K, from a mean speed of 1.59 km/s, which is over the single crystal's directions and weights the slowest waves most.", "Cahill's model gives 0.38 W/(m K) at 300 K for the conductivity that its lattice would have as a glass, which is roughly the least that it could have.", "In vdW-DF-cx it is a metal, whose electrons carry and scatter heat, so Slack's estimate is left out."]}, "run_times": {"this_calculation": ["The learned potential PET-OMat, finite-difference Hessian to precondition DFT's relaxation, 2 runs (3 atoms): 8 to 9 s each on 4 vCPUs (Intel Xeon).", "VASP, vdW-DF-cx relaxation in a fixed cell for the elastic constants, 2 runs (3 atoms, 16×16×16 k-mesh): 5.6 min (2 steps) and 6.6 min (3 steps) on 16 vCPUs (Intel Xeon).", "Together these used 3.3 vCPU-hours."]}}